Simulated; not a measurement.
{"formula": "ScOF", "space_group": "P2_1/c", "property": "phonon spectrum", "method": {"name": "harmonic phonons by finite displacements in r²SCAN", "program": "The DFT code for the forces and phonopy 4.13 for the interpolation, with our own scripts for the force constants and sums", "known_error": "In our tests of r²SCAN on insulators without moments, the highest optical frequency at Γ, without any longitudinal shift, was typically 1.3% from the measured one (91 crystals) and the entropy at 298 K 1.2% (62), with nine in ten within about 6 and 4%, but one soft polar mode was 30% too low."}, "notes": ["The force constants are from frozen waves at 10 distinct wavevectors, on a superlattice that is at least 11 Å across.", "The LO–TO splitting is from Born charges and ε∞ found by perturbation theory with r²SCAN.", "The optical frequencies at Γ are without the shift of the longitudinal modes.", "The sums over the modes are given whether or not the crystal survives to each temperature, and leave out anharmonicity and thermal expansion.", "An instability between the calculated wavevectors could be missed, as could a weak one to a uniform strain.", "The Debye temperature is that of a Debye spectrum with the same mean frequency, and can lie far from the usual one, which rests on the sound waves.", "The dispersion's lines are in the reciprocal axes of the conventional cell, and run from Γ up to the wave that doubles the primitive cell. A point with * is interpolated, which is least sure for the lowest branches, and can make a real mode imaginary. At ζ = 0 the longitudinal modes have their shift for that direction.", "Wavevectors q are in the reciprocal axes of the conventional cell.", "The remaining notes are on the crystal's structure and ground state.", "The gap in r²SCAN is typically 20 to 30% too narrow, by our tests."], "values": {"has_imaginary_modes": false, "highest_frequency_cm-1": 794, "optical_frequencies_at_gamma_cm-1": [116, 138, 156, 177, 203, 208, 215, 231, 235, 242, 257, 265, 268, 280, 300, 303, 320, 323, 340, 347, 359, 401, 410, 421, 433, 449, 485, 485, 497, 608, 611, 662, 759], "highest_longitudinal_frequency_at_gamma_cm-1": 794, "frequencies_at_zone_boundary_cm-1": {"q = (1/2, 1/2, 0)": [87, 87, 119, 119, 150, 150, 168, 168, 200, 200, 235, 235, 248, 248, 259, 259, 304, 304, 332, 332, 359, 359, 369, 369, 381, 381, 432, 432, 464, 464, 532, 532, 602, 602, 753, 753], "q = (0, 1/2, 1/2)": [91, 91, 138, 138, 166, 166, 200, 200, 200, 200, 224, 224, 261, 261, 263, 263, 300, 300, 309, 309, 339, 339, 364, 364, 403, 403, 432, 432, 459, 459, 513, 513, 646, 646, 741, 741], "q = (1/2, 0, 0)": [92, 95, 99, 111, 144, 148, 171, 186, 195, 222, 230, 234, 253, 261, 267, 276, 280, 306, 309, 310, 330, 353, 363, 381, 386, 400, 410, 420, 483, 485, 503, 536, 612, 659, 716, 755], "q = (0, 0, 1/2)": [94, 94, 120, 120, 177, 177, 183, 183, 198, 198, 234, 234, 254, 254, 295, 295, 308, 308, 325, 325, 335, 335, 374, 374, 383, 383, 407, 407, 453, 453, 525, 525, 669, 669, 747, 747], "q = (0, 1/2, 0)": [109, 109, 127, 127, 159, 159, 184, 184, 200, 200, 233, 233, 250, 250, 279, 279, 296, 296, 314, 314, 329, 329, 379, 379, 384, 384, 430, 430, 461, 461, 528, 528, 603, 603, 780, 780], "q = (1/2, 0, 1/2)": [112, 112, 152, 152, 164, 164, 191, 191, 213, 213, 229, 229, 244, 244, 271, 271, 303, 303, 327, 327, 343, 343, 359, 359, 372, 372, 412, 412, 454, 454, 544, 544, 658, 658, 738, 738], "q = (1/2, 1/2, 1/2)": [128, 128, 134, 134, 166, 166, 186, 186, 196, 196, 212, 212, 243, 243, 243, 243, 286, 286, 302, 302, 347, 347, 371, 371, 417, 417, 462, 462, 472, 472, 506, 506, 642, 642, 722, 722]}, "dispersion_cm-1": {"(ζ, 0, 0)": {"ζ = 0": [0, 0, 0, 116, 146, 156, 177, 203, 208, 221, 231, 235, 242, 257, 265, 269, 280, 300, 303, 320, 323, 347, 359, 401, 410, 421, 433, 449, 477, 485, 489, 497, 608, 662, 724, 759], "ζ = 1/4*": [52, 62, 96, 135, 145, 153, 169, 179, 206, 210, 227, 238, 239, 256, 263, 270, 285, 288, 311, 339, 339, 356, 359, 386, 393, 411, 421, 421, 479, 486, 504, 515, 610, 661, 720, 757], "ζ = 1/2": [92, 95, 99, 111, 144, 148, 171, 186, 195, 222, 230, 234, 253, 261, 267, 276, 280, 306, 309, 310, 330, 353, 363, 381, 386, 400, 410, 420, 483, 485, 503, 536, 612, 659, 716, 755]}, "(0, ζ, 0)": {"ζ = 0": [0, 0, 0, 116, 138, 156, 197, 203, 208, 215, 231, 236, 242, 257, 268, 270, 280, 301, 303, 320, 336, 340, 359, 380, 401, 410, 421, 433, 449, 485, 497, 588, 608, 611, 759, 794], "ζ = 1/4*": [63, 76, 114, 118, 147, 147, 188, 190, 210, 213, 223, 232, 238, 255, 274, 281, 285, 299, 313, 320, 326, 342, 363, 376, 386, 400, 434, 437, 438, 480, 506, 566, 608, 608, 766, 791], "ζ = 1/2": [109, 109, 127, 127, 159, 159, 184, 184, 200, 200, 233, 233, 250, 250, 279, 279, 296, 296, 314, 314, 329, 329, 379, 379, 384, 384, 430, 430, 461, 461, 528, 528, 603, 603, 780, 780]}, "(0, 0, ζ)": {"ζ = 0": [0, 0, 0, 116, 138, 156, 177, 203, 208, 231, 235, 242, 257, 265, 268, 278, 280, 300, 303, 320, 323, 347, 357, 359, 401, 410, 421, 434, 449, 485, 497, 602, 608, 662, 751, 759], "ζ = 1/4*": [45, 64, 91, 139, 152, 153, 189, 193, 200, 216, 224, 240, 252, 281, 282, 284, 289, 302, 306, 323, 330, 346, 352, 371, 396, 401, 416, 430, 436, 477, 501, 562, 645, 668, 749, 754], "ζ = 1/2": [94, 94, 120, 120, 177, 177, 183, 183, 198, 198, 234, 234, 254, 254, 295, 295, 308, 308, 325, 325, 335, 335, 374, 374, 383, 383, 407, 407, 453, 453, 525, 525, 669, 669, 747, 747]}}, "density_of_states": {"bin_width_cm-1": 40, "percent_of_modes": [0, 1, 4, 9, 9, 9, 10, 10, 8, 8, 7, 6, 3, 2, 1, 2, 2, 1, 4, 1]}, "mean_frequency_cm-1": 335, "mean_frequency_by_element_cm-1": {"Sc": 291, "O": 441, "F": 273}, "debye_temperature_of_the_mean_frequency_K": 643, "widest_gap_cm-1": 0, "zero_point_energy_meV_per_atom": 62.3, "vibrational_free_energy_meV_per_atom": {"50 K": 62, "100 K": 61, "200 K": 53, "298 K": 36, "600 K": -50, "1000 K": -221}, "vibrational_entropy_J_per_K_mol_atoms": {"50 K": 0.8, "100 K": 4.0, "200 K": 12.2, "298 K": 19.4, "600 K": 34.7, "1000 K": 46.9}, "isochoric_heat_capacity_J_per_K_mol_atoms": {"50 K": 2.2, "100 K": 7.8, "200 K": 15.9, "298 K": 19.7, "600 K": 23.4, "1000 K": 24.4}, "isochoric_specific_heat_at_298_K_J_per_g_K": 0.741, "mean_on_site_force_constant_N_per_m": {"Sc": 282, "O": 221, "F": 95}, "rms_displacement_along_one_axis_at_298_K_Å": {"Sc": 0.076, "O": 0.09, "F": 0.099}, "rms_displacement_along_one_axis_at_0_K_Å": {"Sc": 0.042, "O": 0.057, "F": 0.062}, "rms_displacement_by_axis_at_298_K_Å": {"Sc": {"a": 0.073, "b": 0.074, "c": 0.08}, "O": {"a": 0.093, "b": 0.087, "c": 0.089}, "F": {"a": 0.088, "b": 0.102, "c": 0.105}}}, "structure": {"cell": {"a": 5.267, "b": 4.924, "c": 5.694, "beta": 91.53}, "sites": [["Sc", "4e", 0.2168, 0.0095, 0.3249], ["O", "4e", 0.0784, 0.2278, 0.5948], ["F", "4e", 0.4266, 0.7225, 0.1176]], "relaxed_in": "r²SCAN", "starting_structure": "a calculated one from the Materials Project"}, "ground_state": {"method": "r²SCAN", "program": "dft", "energy_above_hull_meV_per_atom": 70, "magnetic_order": "none"}, "notes_on_the_results": {"notes": ["The zone's boundary is listed only where a wave doubles the cell. The softest mode there has 59% of its kinetic energy on Sc, 24% on F and 18% on O.", "The spectrum has no gap wider than 6 cm⁻¹.", "The remaining notes are on the crystal's structure and ground state.", "The crystal lies 70 meV per atom above another structure of this formula, one from the Materials Project in space group P2_1/c too but with its atoms arranged differently."]}, "run_times": {"this_property": ["r²SCAN single point, 82 runs: from 11 s (12 atoms, 64 k-points) to 38 s (24 atoms, 32 k-points) on 4 vCPUs (AMD EPYC), summing to 36 min.", "r²SCAN single point, 36 runs (48 atoms, 16 k-points): 15 to 27 s each on 16 vCPUs (AMD EPYC), summing to 11 min.", "r²SCAN DFPT permittivity and Born charges with their ground state (12 atoms, 72 k-points, further k-points of its own for the field's response): 8 s on 16 vCPUs (AMD EPYC).", "phonopy, phonon spectrum and thermal properties from given force constants (12 atoms): 3 s on 4 vCPUs (AMD EPYC).", "phonopy, phonon density of states from given force constants (12 atoms): 2 s on 4 vCPUs (AMD EPYC).", "phonopy, phonon dispersion from given force constants (12 atoms): 1 s on 4 vCPUs (AMD EPYC).", "Together these used 5.5 vCPU-hours."]}}